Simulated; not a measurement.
{"material": "AlN with Sr on 4.17% of the cation sites and Ti on 4.17% of the cation sites, stress-free", "series": ["AlN with 2 X on cation sites and 2 Ti on cation sites, in a cell of 48 formula units, stress-free: the element X changes", "AlN with 2 Sr on cation sites and 2 X on cation sites, in a cell of 48 formula units, stress-free: the element X changes", "AlN with n Sr on cation sites and n Ti on cation sites, in a cell of 48 formula units, stress-free: the number n changes"], "method": "Plane-wave PAW DFT in our DFT code, with static nuclei, in a neutral periodic cell of 48 formula units, Al44Sr2Ti2N48. Structures were searched with the learned potential PET-MAD, which also proposed the steps, and relaxed on r²SCAN+rVV10's forces at the k-point (¼, ¼, ¼). Values in r²SCAN, PBEsol and LDA are each relaxed again in that functional, on its own lattice, and HSE06's are single points on the r²SCAN+rVV10 structures. Energies, gaps and charges are taken on four k-points that include Γ, after a search for lower electronic states, which also tries spin in the main method, and in the others if the gap is narrow. A gap is between the last filled and the first empty level there, a defect's included. The smooth cutoff is centred at 570 eV, or 510 eV in HSE06. The cell's size and c/a are free, and it keeps its hexagonal or cubic shape. The cations are in one fixed quasi-random arrangement. Coordinations are Hoppe's effective ones, with their weighted bond lengths. The layered structure is the wurtzite's own cell, relaxed with each column's mean buckling held at zero, so it needn't be a minimum. Rock salt and zinc blende have a quasi-random arrangement of their own. Two cells' levels are lined up by the mean electrostatic potential at their N atoms. There is no vibrational, surface or interface energy.", "known_errors": ["The checks against measurements give mean differences, for r²SCAN+rVV10 unless another method is named. Our marks were set beforehand. A value's is in brackets, and changes between compositions or stresses have to be within 50% of their size, with 80% going the right way.", "The lattice constant a, against AlScN and GaScN films: 0.8% off on 13 values (mark 1%); the changes are 31% off; 9 of 9 go the right way. This met our marks.", "The ratio c/a, against AlScN, AlBN, GaScN and ZnMgO films: 0.9% off on 20 values (mark 1.5%); the changes are 33% off; 12 of 12 go the right way. This met our marks.", "The HSE06 gap, against AlScN, AlBN, AlYN and ZnMgO films: 12% off on 13 values (mark 10%); the changes are 39% off; 7 of 8 go the right way. This missed our marks.", "The dopant's share past which rock salt is lower than wurtzite, against where it first appears in films: 33% off on 4 values (mark 25%). This missed our marks. It's 49% against 35 to 40% in AlScN, 37% against 58% in ZnMgO, and 19% against 30% in AlCrN.", "Other dopants weren't checked, nor the effects of vacancies or strain.", "VASP's r²SCAN+rVV10 differs by 1% on 7 energies (of 339 meV per formula unit on average).", "In undoped crystals, on 33 energies (of 350 meV per formula unit on average), the differences from the RPA are 3% for r²SCAN+rVV10, 5% for r²SCAN, 9% for PBEsol, 6% for LDA and 4% for HSE06.", "A doped cell's stress-free phases are searched twice, the second time harder. So a lower form may remain.", "Another quasi-random arrangement of the dopants changed 36 energies between phases by 5% on average, and 27 meV per formula unit at most."], "energy_over_the_wurtzite_phase_meV_per_formula_unit": {"layered hexagonal (held flat)": {"r²SCAN+rVV10": 237.0, "r²SCAN": 246.6, "PBEsol": 196.6, "LDA": 194.1, "HSE06": 234.2, "methods_agree_on_the_sign": "yes"}, "rock salt": {"r²SCAN+rVV10": 357.6, "r²SCAN": 399.3, "PBEsol": 259.0, "LDA": 247.3, "HSE06": 351.4, "methods_agree_on_the_sign": "yes"}, "zinc blende": {"r²SCAN+rVV10": 71.1, "r²SCAN": 71.2, "PBEsol": 65.9, "LDA": 67.1, "HSE06": 74.9, "methods_agree_on_the_sign": "yes"}}, "lowest_of_these": {"r²SCAN+rVV10": "wurtzite", "r²SCAN": "wurtzite", "PBEsol": "wurtzite", "LDA": "wurtzite", "HSE06": "wurtzite"}, "changes": {"from": "AlN, stress-free", "the layered hexagonal (held flat) phase's energy over the wurtzite phase's, in meV per formula unit": {"r²SCAN+rVV10": 19.6, "r²SCAN": 19.2, "PBEsol": 11.9, "LDA": 12.9, "HSE06": 18.3, "methods_agree_on_the_sign": "yes"}, "the rock salt phase's energy over the wurtzite phase's, in meV per formula unit": {"r²SCAN+rVV10": 56.7, "r²SCAN": 57.1, "PBEsol": 50.3, "LDA": 53.3, "HSE06": 61.0, "methods_agree_on_the_sign": "yes"}, "the zinc blende phase's energy over the wurtzite phase's, in meV per formula unit": {"r²SCAN+rVV10": 23.2, "r²SCAN": 22.9, "PBEsol": 21.4, "LDA": 22.0, "HSE06": 22.6, "methods_agree_on_the_sign": "yes"}, "the wurtzite phase's gap, in eV": {"r²SCAN+rVV10": -2.1, "r²SCAN": -2.11, "PBEsol": -1.68, "LDA": -2.0, "HSE06": -1.73, "methods_agree_on_the_sign": "yes"}, "the wurtzite phase's last filled and first empty levels, in eV": {"HSE06": [0.72, -1.02]}}, "phases": {"wurtzite": {"search": "PET-MAD relaxed 51 starts, of which 51 kept this phase, and r²SCAN+rVV10 refined 2.", "r²SCAN+rVV10": {"a_A": 3.149, "c_A": 5.015, "c_over_a": 1.593, "mean_u": 0.3832, "least_and_most_buckling_of_a_column_A": [0.31, 0.67], "volume_per_cation_site_A3": 21.53, "by_element": {"Al": {"coordination": 4.0, "bond_A": 1.897, "bader_charge_e": 2.5}, "Sr": {"coordination": 4.0, "bond_A": 2.342, "bader_charge_e": 1.4}, "Ti": {"coordination": 4.0, "bond_A": 1.924, "bader_charge_e": 2.05}, "N": {"coordination": 3.8, "bond_A": 1.898, "bader_charge_e": -2.43}}}, "r²SCAN": {"a_A": 3.153, "c_A": 5.023}, "PBEsol": {"a_A": 3.157, "c_A": 5.021}, "LDA": {"a_A": 3.132, "c_A": 4.981}, "gap_eV": {"r²SCAN+rVV10": 2.79, "r²SCAN": 2.79, "PBEsol": 2.43, "LDA": 2.42, "HSE06": 3.9}}, "layered hexagonal (held flat)": {"r²SCAN+rVV10": {"a_A": 3.335, "c_A": 4.215, "c_over_a": 1.264, "mean_u": 0.5, "least_and_most_buckling_of_a_column_A": [0.0, 0.0], "volume_per_cation_site_A3": 20.3, "by_element": {"Al": {"coordination": 4.5, "bond_A": 1.952, "bader_charge_e": 2.52}, "Sr": {"coordination": 5.0, "bond_A": 2.292, "bader_charge_e": 1.35}, "Ti": {"coordination": 4.7, "bond_A": 1.996, "bader_charge_e": 2.07}, "N": {"coordination": 4.4, "bond_A": 1.955, "bader_charge_e": -2.45}}}, "r²SCAN": {"a_A": 3.339, "c_A": 4.223}, "PBEsol": {"a_A": 3.346, "c_A": 4.215}, "LDA": {"a_A": 3.321, "c_A": 4.174}, "gap_eV": {"r²SCAN+rVV10": 1.82, "r²SCAN": 1.82, "PBEsol": 1.55, "LDA": 1.54, "HSE06": 2.77}, "last_filled_and_first_empty_levels'_shifts_from_the_wurtzite_phase_eV": {"HSE06": [0.58, -0.54]}}, "rock salt": {"search": "PET-MAD relaxed 51 starts, of which 51 kept this phase, and r²SCAN+rVV10 refined 2.", "r²SCAN+rVV10": {"a_A": 4.11, "volume_per_cation_site_A3": 17.35, "by_element": {"Al": {"coordination": 5.8, "bond_A": 2.033, "bader_charge_e": 2.54}, "Ti": {"coordination": 6.0, "bond_A": 2.066, "bader_charge_e": 2.11}, "Sr": {"coordination": 6.0, "bond_A": 2.297, "bader_charge_e": 1.35}, "N": {"coordination": 5.7, "bond_A": 2.037, "bader_charge_e": -2.47}}}, "r²SCAN": {"a_A": 4.115}, "PBEsol": {"a_A": 4.117}, "LDA": {"a_A": 4.083}, "gap_eV": {"r²SCAN+rVV10": 1.83, "r²SCAN": 1.84, "PBEsol": 1.51, "LDA": 1.46, "HSE06": 2.81}, "last_filled_and_first_empty_levels'_shifts_from_the_wurtzite_phase_eV": {"HSE06": [0.38, -0.71]}}, "zinc blende": {"search": "PET-MAD relaxed 51 starts, of which 51 kept this phase, and r²SCAN+rVV10 refined 2.", "r²SCAN+rVV10": {"a_A": 4.422, "volume_per_cation_site_A3": 21.61, "by_element": {"Al": {"coordination": 4.0, "bond_A": 1.898, "bader_charge_e": 2.49}, "Ti": {"coordination": 3.9, "bond_A": 1.923, "bader_charge_e": 2.03}, "Sr": {"coordination": 4.0, "bond_A": 2.317, "bader_charge_e": 1.38}, "N": {"coordination": 3.8, "bond_A": 1.9, "bader_charge_e": -2.42}}}, "r²SCAN": {"a_A": 4.427}, "PBEsol": {"a_A": 4.431}, "LDA": {"a_A": 4.395}, "gap_eV": {"r²SCAN+rVV10": 2.04, "r²SCAN": 2.05, "PBEsol": 1.67, "LDA": 1.67, "HSE06": 2.83}, "last_filled_and_first_empty_levels'_shifts_from_the_wurtzite_phase_eV": {"HSE06": [0.59, -0.48]}}}, "r²SCAN+rVV10_structure_of_the_wurtzite_phase": {"cell_A": [[9.446, 0.0, 0.0], [0.0, 10.907, 0.0], [0.0, 0.0, 10.03]], "fractional_positions": {"Al": "0.9977 0.0019 0.0019; 0.1653 0.2519 0.9985; 0.0002 0.1671 0.2496; 0.1605 0.4148 0.2488; 0.9978 0.9984 0.4985; 0.1638 0.2553 0.4985; 0.9997 0.1673 0.7487; 0.1605 0.4179 0.7481; 0.9996 0.5000 0.9981; 0.1644 0.7475 0.0007; 0.0024 0.6648 0.2517; 0.1620 0.9155 0.2452; 0.9924 0.5001 0.5041; 0.1572 0.7509 0.5003; 0.9992 0.6659 0.7494; 0.1598 0.9153 0.7629; 0.3329 0.9987 0.9903; 0.5031 0.2484 0.0114; 0.3305 0.1713 0.2441; 0.5013 0.4140 0.2414; 0.5012 0.2488 0.4918; 0.3330 0.1605 0.7600; 0.3313 0.5014 0.0128; 0.5003 0.7466 0.9966; 0.3292 0.6706 0.2501; 0.5040 0.9181 0.2442; 0.5065 0.7503 0.5006; 0.3267 0.6733 0.7464; 0.5033 0.9136 0.7616; 0.6698 0.0003 0.0003; 0.8327 0.2490 0.9980; 0.6703 0.1640 0.2510; 0.8390 0.4128 0.2514; 0.6720 0.9960 0.4989; 0.8332 0.2471 0.5002; 0.6648 0.1575 0.7454; 0.8363 0.4171 0.7498; 0.6714 0.5007 0.0071; 0.8358 0.7520 0.9966; 0.8357 0.9211 0.2524; 0.6773 0.4996 0.4989; 0.8373 0.7533 0.5015; 0.6742 0.6695 0.7488; 0.8368 0.9177 0.7499", "Sr": "0.3364 0.0057 0.5070; 0.4958 0.4129 0.7527", "Ti": "0.3266 0.5030 0.4849; 0.6688 0.6702 0.2493", "N": "0.9976 0.0034 0.1893; 0.1616 0.2525 0.1858; 0.0007 0.1662 0.4413; 0.1519 0.4198 0.4375; 0.0016 0.0020 0.6911; 0.1687 0.2503 0.6918; 0.0000 0.1675 0.9387; 0.1694 0.4193 0.9398; 0.9988 0.5006 0.1881; 0.1651 0.7468 0.1886; 0.9955 0.6620 0.4417; 0.1378 0.9025 0.4274; 0.9989 0.4994 0.6931; 0.1612 0.7548 0.6917; 0.9989 0.6655 0.9400; 0.1591 0.9131 0.9519; 0.3328 0.0001 0.1920; 0.5054 0.2454 0.1972; 0.3286 0.2045 0.4227; 0.5092 0.4209 0.4434; 0.3304 0.9920 0.7440; 0.4955 0.2117 0.6732; 0.3351 0.1727 0.9494; 0.5011 0.4190 0.9895; 0.3283 0.5019 0.2057; 0.4964 0.7470 0.1866; 0.3328 0.6764 0.4393; 0.5320 0.9003 0.4254; 0.2997 0.5180 0.6677; 0.5010 0.7483 0.6922; 0.3326 0.6643 0.9391; 0.5065 0.9124 0.9505; 0.6713 0.0005 0.1877; 0.8339 0.2496 0.1890; 0.6701 0.1630 0.4392; 0.8358 0.4116 0.4389; 0.6687 0.9917 0.6914; 0.8309 0.2492 0.6912; 0.6654 0.1667 0.9383; 0.8328 0.4160 0.9416; 0.6745 0.5015 0.1988; 0.8383 0.7532 0.1899; 0.6722 0.6652 0.4396; 0.8353 0.9167 0.4411; 0.6964 0.5149 0.6805; 0.8378 0.7543 0.6913; 0.6693 0.6656 0.9429; 0.8346 0.9173 0.9401"}}, "run_times": ["one phase's search with PET-MAD, and its r²SCAN+rVV10 relaxations in our DFT code, 6 runs (96 atoms): 113 to 202 s each on 8 vCPUs (AMD EPYC 9755, Intel Xeon).", "one route's r²SCAN+rVV10 relaxations and elastic bands in our DFT code, with starts and steps from PET-MAD (96 atoms): 838 s on 8 vCPUs (AMD EPYC 9755).", "r²SCAN+rVV10 single points in our DFT code, with a search for lower electronic states and Bader charges (96 atoms): 673 s on 8 vCPUs (AMD EPYC 9755).", "the phases, bands and saddle relaxed again in r²SCAN, in our DFT code, with steps from PET-MAD (96 atoms): 282 s on 8 vCPUs (AMD EPYC 9755).", "r²SCAN single points in our DFT code, with a search for lower electronic states (96 atoms): 284 s on 8 vCPUs (AMD EPYC 9755).", "the phases, bands and saddle relaxed again in PBEsol, in our DFT code, with steps from PET-MAD (96 atoms): 391 s on 8 vCPUs (AMD EPYC 9755).", "PBEsol single points in our DFT code, with a search for lower electronic states (96 atoms): 71 s on 8 vCPUs (AMD EPYC 9755).", "the phases, bands and saddle relaxed again in LDA, in our DFT code, with steps from PET-MAD (96 atoms): 426 s on 8 vCPUs (AMD EPYC 9755).", "LDA single points in our DFT code, with a search for lower electronic states (96 atoms): 81 s on 8 vCPUs (AMD EPYC 9755).", "HSE06 single points in our DFT code, with a search for lower electronic states (96 atoms): 33 s on one H100."]}